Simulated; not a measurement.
{"formula": "Ga2S3", "space_group": "Cc", "property": "a calculation that gave no result", "of": {"calculation": "a search for hops in a learned potential", "settings": {"ion": "Ga", "by": "vacancy"}}, "method": {"name": "a search for hops in a learned potential, for the crystal as relaxed in r²SCAN", "program": "UPET 0.3.1, and the DFT code"}, "notes": ["The remaining notes are on the crystal's structure and ground state.", "The gap in r²SCAN is typically 20 to 30% too narrow, by our tests."], "structure": {"cell": {"a": 11.254, "b": 6.458, "c": 7.059, "beta": 121.07}, "sites": [["Ga", "4a", 0, 0.0664, 0], ["Ga", "4a", 0.1591, 0.4023, 0.4903], ["S", "4a", 0.0303, 0.4128, 0.1076], ["S", "4a", 0.2021, 0.0893, 0.6343], ["S", "4a", 0.3631, 0.413, 0.117]], "relaxed_in": "r²SCAN", "starting_structure": "a measured one from the Crystallography Open Database"}, "ground_state": {"method": "r²SCAN", "program": "dft", "energy_above_hull_meV_per_atom": 0, "magnetic_order": "none"}, "notes_on_the_results": {"notes": ["No barrier is given for Ga by vacancies, since the search in the learned potential failed to reach the saddle of a hop that may decide the barrier, and a second search, in PET-OMat, gave no sound path either. So DFT had no sound path to calculate. The search ran in the learned potential PET-MAD, in a supercell of 60 atoms that repeats every 11.3 Å, with the crystal's lattice held. The vacancy and its saddles were then relaxed again in a cell of 300 atoms (19.4 Å), whose energies are given. The potential has no notion of charge. The vacancy is lowest at Ga2 (1 atom of S has moved 1.0 Å). It is 0.34 eV higher at Ga1 (1 atom of S has moved 1.2 Å). Energies are counted from the vacancy's lowest form. The vacancy's lowest hops are one from Ga2 to Ga1, of 3.81 Å, with its saddle at 0.39 eV (2.10 in the smaller cell); one from Ga2 to Ga1, of 3.54 Å, at 1.41 eV; one from Ga1 to Ga1, of 3.63 Å in the bc plane, at 1.54 eV (2.26 in the smaller cell); one from Ga2 to Ga1, of 5.24 Å, at 2.00 eV. Of 11 candidate hops, 4 were followed to a saddle. As the potential relaxes them, without DFT, the hops that it followed to a saddle cross the crystal along ⟨110⟩ at 1.41 eV, which fails a check and may be far off. That figure doesn't count as a value. Halfway along, and roughly relaxed by the potential in the smaller cell, one hop whose saddle wasn't reached lies at 1.14 eV. The search broke down there, so that is no result. Its band had its highest image at 1.45 eV when given up, which is no result either. The search was then repeated with PET-OMat as the potential. As the potential relaxes them, without DFT, the hops that it followed to a saddle cross the crystal along c at 1.14 eV, which fails a check and may be far off. That figure doesn't count as a value. Halfway along, and roughly relaxed by the potential in the smaller cell, one hop whose saddle wasn't reached lies at 0.87 eV. The search broke down there, so that is no result. Its band had its highest image at 9.12 eV when given up, which is no result either. Every barrier, place, length and energy here, but the perfect crystal's, comes from structures that the learned potential relaxed and DFT didn't. Fixed settings of the search for hops, unless a run says otherwise: BFGS relaxes the defect's forms to 0.015 eV/Å or for 150 steps, whichever comes first. A band starts with 5 to 9 images between its ends, and has springs of 1 eV/Å² and the improved tangent. FIRE moves it to 0.3 eV/Å or for 25 steps, and then, with its top image climbing and looser limits for the others, to 0.04 eV/Å or for 80 steps. A band that passes a resting place is split there. A top image that hasn't settled is then moved on its own, by BFGS. A hop is given up if its ends relax to other places, if over 0.12 eV/Å is left on its top image, or if an atom jumps over 2.2 Å between images. In a larger cell BFGS relaxes each form and saddle to 0.01 eV/Å or for 110 steps, with a saddle kept from moving along its band. Any band still running 120 minutes into the search is stopped, and so is any relaxation at 180 minutes. Within one search, any second potential only recalculates the energies, with no atom moved, and its figures aren't given here."]}, "run_times": {"this_calculation": ["The learned potential PET-MAD, relaxations and nudged elastic bands for a vacancy's hops (59 atoms, at least 4 paths, minima and saddles relaxed again with 299 atoms): 42 min on 16 vCPUs (AMD EPYC).", "The learned potential PET-OMat, relaxations and nudged elastic bands for a vacancy's hops (59 atoms, at least 8 paths, minima and saddles relaxed again with 299 atoms): 49 min on 16 vCPUs (Intel Xeon).", "Together these used 24 vCPU-hours."]}}